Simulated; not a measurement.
{"property": "adsorption energy", "adsorbate": "WCl5", "adsorbate_name": "tungsten pentachloride", "adsorbate_formula": "Cl5W", "surface": "bare monoclinic HfO₂(001)", "series": ["Adsorption of compounds of W on bare monoclinic HfO₂(001), changing the ligands", "Adsorption of the compounds MCl5 on bare monoclinic HfO₂(001), changing the central atom M", "Adsorption of WCl5 on monoclinic HfO₂(001), changing how the surface is ended"], "definition": "The energy of the slab with one adsorbate, less those of the relaxed clean slab and the free adsorbate, so that a negative one means binding. It has no zero-point, thermal or spin–orbit term.", "method": "Plane-wave PAW DFT, with a dipole correction and Gaussian smearing of 0.01 eV, extrapolated to none. r²SCAN+rVV10 relaxed the slabs at a cutoff of 570 eV with the Γ point. rev-vdW-DF2, RPBE-D3, HSE06-D3 and ωB97M-V are self-consistent single points on those structures, at 510 eV (570 for ωB97M-V). D3 is the dftd3 library's, with zero damping for RPBE and Becke–Johnson damping for HSE06. The free adsorbate is in a box, at Γ. The DFT code's cutoffs are the middle of a smooth edge, and its single points have its search for lower electronic states. Its runs with the adsorbate are spin-polarised, with the total moment held.", "slab": "The slab was cut from the bulk crystal, with 4 trilayers, of which the lowest is held. Its back is bare and relaxed. Its cell has 64 O and 32 Hf, and one adsorbate on one side, which is 0.95 per nm².", "search": "The learned potential PET-MAD with D3 and another learned potential proposed poses from 208 starts and 48 further moves. DFT took a few steps in 11 trials, and went on to relax 3. The search was for the whole molecule, and didn't look for its reactions, whose products may lie much lower. Starts were put in contact, so a barrier may lie between the gas and a structure here.", "known_errors": "Against 25 measured energies of small molecules on bare MgO, TiO₂ and ZnO, r²SCAN+rVV10 passed our check. It missed them by 0.12 eV on average (20% of their mean), always binding too strongly, and changes between like cases by 0.08 eV (23%). The other methods' errors in the energies were 9% in rev-vdW-DF2, 17% in RPBE-D3, 24% in HSE06-D3 and 19% in ωB97M-V. None of those adsorbates had Cl or W, so this case counts as unchecked. In 76 adsorptions of molecules on silicon and, less often, its oxide and nitride, mostly weak ones, the mean differences from our values corrected to CCSD(T) were 8% (0.05 eV) for r²SCAN+rVV10, 10% for rev-vdW-DF2, 12% for ωB97M-V, 15% for RPBE-D3 and 17% for HSE06-D3. In 70 random cases, two searches that were at least as thorough as this one differed by over 0.05 eV in five (by up to 1.2 eV, or about 50%), and in a sixth only one of them found a minimum with the molecule whole. So a lower structure is missed in a few per cent or more. In 25 cases, 1.3 to 2 times the area moved the energy by 0.02 eV on average (1%), and 0.19 at most. In 27 cases on nine crystalline faces, a slab half as thick again moved it by 0.01 eV on average (1%) and 0.08 at most, but on rutile TiO₂(110) the thickness moved it by up to 0.3 eV (12%).", "notes": ["The energies here count from a higher, metastable form."], "adsorption_energy_eV": {"r²SCAN+rVV10": -3.91, "rev-vdW-DF2": -3.19, "RPBE-D3": -2.66, "HSE06-D3": -4.09, "ωB97M-V": -4.12}, "agreement": "The 5 functionals agree on the sign. They span 1.46 eV, or 37% of r²SCAN+rVV10's value.", "lower_product_from_another_start": {"about": "So in r²SCAN+rVV10 the whole adsorbate is at best metastable. The barrier to this wasn't calculated and may be high, and other products may lie lower.", "binding": "It is split into Cl4W (bonded to the surface's Hf and O) and Cl (bonded to the surface's Hf). Within the adsorbate 1 W–Cl bond opened. Within the slab 3 Hf–O bonds opened and 1 Hf–O bond formed.", "energy_from_the_same_zero_eV": {"r²SCAN+rVV10": -4.82, "rev-vdW-DF2": -4.07, "RPBE-D3": -3.66, "HSE06-D3": -5.1, "ωB97M-V": -5.13}}, "log10_of_the_desorption_rate_per_s": {"about": "Only an estimate, which takes the binding energy for the barrier. Its prefactor of 1e16 per second is assumed, and could be off by two or three powers of ten. Each 0.1 eV of error in the energy is about another, and r²SCAN+rVV10 mostly binds too strongly, so the true rate is probably higher, and may lie outside the range. A reaction may come first.", "150 °C": {"r²SCAN+rVV10": -31, "range_over_the_functionals": [-33, -16]}, "300 °C": {"r²SCAN+rVV10": -18, "range_over_the_functionals": [-20, -7]}}, "in_r²SCAN+rVV10": {"geometry": {"about": "A bond here is a distance within 0.4 Å of the sum of two covalent radii, or 0.3 Å with H.", "binding": "Its W is bonded to 1 O of the surface; 1 of its Cl is bonded to 2 Hf of the surface; 3 of its Cl are each bonded to 1 Hf of the surface.", "bonds_to_the_surface": {"adsorbate W (which had bonds to 5 Cl) to surface O (which had bonds to 2 Hf)": {"ang": [1.81], "bond_index_ICOBI": [1.26]}, "adsorbate Cl (which had bonds to 1 W) to surface Hf (which had bonds to 5 O)": {"ang": [2.77, 2.79, 2.8, 3.15], "bond_index_ICOBI": [0.3, 0.3, 0.28, 0.13]}, "adsorbate Cl (which had bonds to 1 W) to surface Hf (which had bonds to 6 O)": {"ang": [2.85], "bond_index_ICOBI": [0.27]}}, "height_of_its_lowest_Cl_over_the_outermost_O_ang": 1.29, "its_most_changed_bonds_free_and_adsorbed_ang": {"W–Cl": [[2.237, 2.526], [2.234, 2.364], [2.309, 2.403], [2.225, 2.277]]}, "largest_move_in_the_slab_but_for_H_ang": {"Hf": 0.44}, "shortest_distance_to_its_periodic_images_ang": 5.33}, "parts_of_the_energy_eV": {"straining_the_slab": 2.13, "straining_the_adsorbate": 1.37, "between_its_periodic_images_without_the_slab": 0.01, "joining_the_two_in_those_shapes": -7.42}, "rVV10's_term_within_the_whole_eV": -0.8, "bader_charges_e": {"net_on_the_adsorbate's_atoms": -0.37, "at_its_closest_bonds_before_and_after": {"adsorbate W (which had bonds to 5 Cl)": [2.25, 2.39], "surface O (which had bonds to 2 Hf)": [-1.32, -1.13], "surface Hf (which had bonds to 6 O)": [2.67, 2.7], "adsorbate Cl (which had bonds to 1 W)": [-0.42, -0.63]}}, "dipole_of_the_free_adsorbate_debye": 0.58, "shift_of_the_vacuum_level_on_adsorption_eV": 0.13, "moments_muB": {"free_adsorbate": 1.0, "clean_slab": 0.0, "slab_with_the_adsorbate": 1.0, "of_which_on_the_adsorbate_by_hirshfeld": 1.0}, "vibrations": {"about": "Harmonic and unscaled. The slab is fixed but for atoms bonded to the adsorbate (unless 6.5 or more times as heavy as their partner), so some modes are partly the slab's. The zero-point change is with all of it fixed. The adsorbed list has only modes with over 12% of their kinetic energy on the adsorbate, so it may lack the W–O stretching against the surface, in which mostly the slab's lighter atom moves. Modes against the surface are rough, and those under 100 cm⁻¹ aren't listed.", "free_per_cm": [420, 410, 390, 362, 335, 188, 169, 166, 143, 108], "adsorbed_per_cm": [393, 368, 341, 329, 316, 292, 248, 216, 195, 192, 189, 184, 181, 169, 168, 162, 159, 157, 151, 147, 125, 109], "change_of_zero_point_energy_on_adsorption_eV": 0.04}, "other_relaxed_structures": [{"binding": "Its W is bonded to 1 O of the surface; 1 of its Cl is bonded to 2 Hf of the surface; 1 of its Cl is bonded to 1 Hf of the surface. Within the slab 1 Hf–O bond opened.", "closest_bonds": ["adsorbate W (which had bonds to 5 Cl) to surface O (which had bonds to 2 Hf), 1.82 Å", "adsorbate Cl (which had bonds to 1 W) to surface Hf (which had bonds to 5 O), 2.60 Å"], "energy_from_the_same_zero_eV": -3.73}], "structure": {"about": "In Å, from the slab's nearest atom, with z along the outward normal.", "cell_ang": [[10.179, 0.0, 0.0], [0.0, 10.368, 0.0], [0.0, 0.0, 31.0]], "adsorbate": ["W -0.10 -0.05 1.80", "Cl -0.15 -2.39 1.88", "Cl 0.38 0.10 4.02", "Cl -0.27 2.35 1.73", "Cl 2.40 -0.14 1.43", "Cl -2.46 0.06 1.72"], "nearest_atoms_of_the_slab": ["O 0.00 0.00 0.00", "Hf 3.54 1.39 -0.58", "Hf -1.77 1.61 -0.51", "Hf 1.47 -1.53 -0.88", "O 2.42 -2.90 0.21", "O -2.96 2.87 0.32", "O 2.40 2.81 0.24", "O -2.89 -2.64 0.25", "O -0.34 2.66 -1.36", "O -5.04 0.21 -0.06", "Hf -1.52 -3.77 -0.59", "Hf -3.88 -1.21 -0.83", "O 2.82 -0.19 -1.74", "O -0.23 -2.49 -1.36", "O -0.08 -5.09 0.02", "Hf 1.12 3.95 -0.80", "O -2.33 -0.04 -1.65"]}}, "orbital_levels_from_the_vacuum_eV": {"about": "A thin slab's edges differ from a thick crystal's, and may be those of either face. An empty level within 1.2 eV of the vacuum is left out.", "r²SCAN+rVV10": {"clean_slab_over_the_whole_zone": {"highest_filled": -7.39, "lowest_empty": -3.16}, "free_adsorbate": {"highest_filled": -5.87, "lowest_empty": -5.34}, "with_the_adsorbate_on_the_mesh": {"highest_filled": -6.5, "lowest_empty": -5.34, "shares_of_those_on_the_adsorbate": [0.9, 0.82]}}, "HSE06": {"clean_slab_over_the_whole_zone": {"highest_filled": -8.09, "lowest_empty": -2.76}, "free_adsorbate": {"highest_filled": -6.64, "lowest_empty": -5.09}, "with_the_adsorbate_on_the_mesh": {"highest_filled": -7.23, "lowest_empty": -5.03, "shares_of_those_on_the_adsorbate": [0.89, 0.82]}}}, "runs_below": "They are those on the slab with its adsorbate, and any that ran out of memory. The references' had like inputs, and are left out with their warnings. The first steps were stopped after six on purpose, which the DFT code can call a failure.", "run_times": ["relaxations with a learned potential, and not DFT (102 atoms): 15 s on one shared H100.", "search for poses with the learned potential PET-MAD-S 1.6.0 and D3 (102 atoms): 970 s on 16 vCPUs (AMD EPYC).", "r²SCAN+rVV10 first steps from several poses in the DFT code, 4 runs (102 atoms): 191 to 2,353 s each on 8 vCPUs (AMD EPYC, Intel Xeon).", "r²SCAN+rVV10 relaxation, 2 runs (102 atoms): 161 to 383 s each on 8 vCPUs (AMD EPYC).", "r²SCAN+rVV10 forces at displaced structures, for vibrations, in the DFT code (102 atoms): 8,304 s on 8 vCPUs (Intel Xeon).", "r²SCAN+rVV10 single point, 3 runs (102 atoms): 316 to 511 s each on 8 vCPUs (AMD EPYC, Intel Xeon).", "rev-vdW-DF2 and RPBE single points, 2 runs (102 atoms): 265 to 519 s each on 8 vCPUs (AMD EPYC, Intel Xeon).", "HSE06 single point (102 atoms): 1,560 s on 8 vCPUs (AMD EPYC).", "run in the DFT code that needed more memory, 3 runs: 915 to 1,913 s each on 8 vCPUs (AMD EPYC, Intel Xeon).", "ωB97M-V single point, 2 runs (102 atoms): 4,163 to 6,205 s each on 16 vCPUs (AMD EPYC, Intel Xeon).", "HSE06 single point (102 atoms): 1,704 s on 16 vCPUs (Intel Xeon)."]}